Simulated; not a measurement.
{"formula": "BiVO4", "space_group": "I4_1/a", "property": "core-level binding energy in X-ray photoemission", "of": {"line": "V 2p3/2"}, "method": {"name": "HSE06 without the valence electrons' spin–orbit coupling, with a core electron taken out of one atom in a supercell of 72 atoms, and the valence electrons relaxed (ΔSCF)", "program": "dft", "known_error": "In our tests without moments, this calculation in HSE06 put 15 measured lines of elements past Ti too low by 0.4 to 2.8 eV, so only differences between one element's crystals should be set against measurements."}, "notes": ["The hole leaves the supercell charged. The DFT code adds 0.33 eV for its periodic images, with the electrons' permittivity of 5.8 to 6.8 that it gives in r²SCAN.", "Counted from the valence band's top, an energy tells as much of that top as of the atom's charge, and a spectrum that is counted from the Fermi level would lie higher.", "The energies are the calculation's own, with no measured line to set their scale. In the supercell, the DFT code's search for a lower state of the electrons was off. Satellites, vibrations and surfaces are left out.", "The remaining notes are on the crystal's structure and ground state.", "With spin–orbit coupling a gap in r²SCAN is usually too narrow, so it needn't be nearer the real one than the gap without."], "structure": {"origin_choice": 2, "cell": {"a": 5.121, "c": 11.621}, "sites": [["Bi", "4a", 0, 0.25, 0.125], ["V", "4b", 0, 0.25, 0.625], ["O", "16f", 0.1391, 0.0011, 0.7037]], "relaxed_in": "r²SCAN", "starting_structure": "a calculated one from the Materials Project"}, "values": {"binding_energy_from_the_valence_band_top_eV": 514.37, "counted_from": "the valence band's top"}, "ground_state": {"method": "r²SCAN", "program": "dft", "energy_above_hull_meV_per_atom": 0, "magnetic_order": "none"}, "notes_on_the_results": {"notes": ["The same calculation in plain r²SCAN gives 517.23 eV. Part of that difference is the core's own, and alike in all of the element's crystals.", "The energies include +0.09 eV, by which a finer search of the k-points moves their zero in the ground state's own functional.", "The remaining notes are on the crystal's structure and ground state.", "The crystal's relaxation began in space group C2/c with 12 atoms in the primitive cell, and ended within 0.03 Å of the higher symmetry of space group I4_1/a.", "Without spin–orbit coupling, a wide gap in r²SCAN of an oxide of Bi is typically within about 10% of the measured edge of absorption."]}, "run_times": {"this_property": ["HSE06 single point (12 atoms, 36 k-points): 14 s on 16 vCPUs (AMD EPYC).", "r²SCAN DFPT permittivity and Born charges with their ground state (12 atoms, 128 k-points, 128-point k-mesh for the density and further k-points of its own for the field's response): 19 s on 16 vCPUs (AMD EPYC).", "pydefect, image-charge correction: 2 s on 4 vCPUs (AMD EPYC).", "HSE06 ΔSCF core-level binding energy from a ground state and a spin-polarised core-hole run (72 atoms, 6 k-points): 22 min on 32 vCPUs (AMD EPYC).", "r²SCAN single point (12 atoms, 36 k-points): 7 s on 4 vCPUs (AMD EPYC).", "r²SCAN ΔSCF core-level binding energy from a ground state and a spin-polarised core-hole run (72 atoms, 6 k-points): 2.0 min on 16 vCPUs (AMD EPYC).", "Together these used 13 vCPU-hours."]}}